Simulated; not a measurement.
{"formula": "Sr2Mg2As3", "space_group": "C2/m", "property": "infrared spectrum", "method": {"name": "r²SCAN+rVV10, from the harmonic vibrations at Γ and the Born charges, with the response to a field in r²SCAN", "program": "dft", "known_error": "In our tests of r²SCAN on 200 measured infrared and Raman lines of 41 crystals, half of the frequencies were within 1.6% and nine in ten within 7%, soft ones worst, but no intensity was compared with a measurement."}, "notes": ["By symmetry, the optical modes are 14Ag + 7Bg, seen in Raman spectra alone; and 6Au + 12Bu, seen in infrared spectra alone.", "Only a few kinds of bond are examined in naming a mode's motion, so it may also stretch others.", "The lines are at their harmonic, transverse frequencies. Stability away from Γ wasn't calculated. Intensities are areas, averaged over directions and for a mole of the formula as it's written. A relative one has the largest as 100, and is null where symmetry forbids the line. Brackets give the direction of the field that is absorbed. Only the main shares of the kinetic energy are given."], "caution": "The crystal's structure or ground state is in some doubt; see the notes after the results.", "values": {"infrared_active_lines": 18, "strongest_line_cm-1": 256, "its_intensity_km_per_mol": 405, "total_intensity_km_per_mol": 1967, "highest_polar_longitudinal_frequency_cm-1": 316, "lines": [{"frequency_cm-1": 68, "symmetry": "Bg", "relative_intensity": null, "raman_active": true, "kinetic_energy": "As 69%, Sr 30%"}, {"frequency_cm-1": 78, "symmetry": "Bg", "relative_intensity": null, "raman_active": true, "kinetic_energy": "Sr 44%, As 44%"}, {"frequency_cm-1": 79, "symmetry": "Bu (⊥ b)", "relative_intensity": 3, "raman_active": false, "kinetic_energy": "Sr 73%, As 20%"}, {"frequency_cm-1": 81, "symmetry": "Ag", "relative_intensity": null, "raman_active": true, "kinetic_energy": "As 60%, Sr 24%, Mg 16%"}, {"frequency_cm-1": 82, "symmetry": "Au (∥ b)", "relative_intensity": 0, "raman_active": false, "kinetic_energy": "Sr 65%, As 32%"}, {"frequency_cm-1": 94, "symmetry": "Ag", "relative_intensity": null, "raman_active": true, "kinetic_energy": "Sr 79%"}, {"frequency_cm-1": 97, "symmetry": "Au (∥ b)", "relative_intensity": 0, "raman_active": false, "kinetic_energy": "As 62%, Sr 32%"}, {"frequency_cm-1": 99, "symmetry": "Bg", "relative_intensity": null, "raman_active": true, "kinetic_energy": "As 54%, Sr 40%"}, {"frequency_cm-1": 99, "symmetry": "Ag", "relative_intensity": null, "raman_active": true, "kinetic_energy": "Sr 87%"}, {"frequency_cm-1": 100, "symmetry": "Bu (⊥ b)", "relative_intensity": 12, "raman_active": false, "kinetic_energy": "As 74%, Sr 22%"}, {"frequency_cm-1": 105, "symmetry": "Bg", "relative_intensity": null, "raman_active": true, "kinetic_energy": "Sr 55%, As 36%"}, {"frequency_cm-1": 106, "symmetry": "Ag", "relative_intensity": null, "raman_active": true, "kinetic_energy": "As 59%, Sr 33%"}, {"frequency_cm-1": 122, "symmetry": "Au (∥ b)", "relative_intensity": 41, "raman_active": false, "kinetic_energy": "As 59%, Sr 37%"}, {"frequency_cm-1": 123, "symmetry": "Ag", "relative_intensity": null, "raman_active": true, "kinetic_energy": "As 68%, Sr 28%"}, {"frequency_cm-1": 123, "symmetry": "Bu (⊥ b)", "relative_intensity": 18, "raman_active": false, "kinetic_energy": "As 74%, Sr 19%"}, {"frequency_cm-1": 126, "symmetry": "Bg", "relative_intensity": null, "raman_active": true, "kinetic_energy": "As 60%, Sr 30%"}, {"frequency_cm-1": 128, "symmetry": "Bu (⊥ b)", "relative_intensity": 50, "raman_active": false, "kinetic_energy": "Sr 58%, As 39%"}, {"frequency_cm-1": 130, "symmetry": "Bu (⊥ b)", "relative_intensity": 5, "raman_active": false, "kinetic_energy": "Sr 63%, As 35%"}, {"frequency_cm-1": 133, "symmetry": "Au (∥ b)", "relative_intensity": 14, "raman_active": false, "kinetic_energy": "As 62%, Sr 27%"}, {"frequency_cm-1": 134, "symmetry": "Ag", "relative_intensity": null, "raman_active": true, "kinetic_energy": "As 49%, Sr 48%"}, {"frequency_cm-1": 147, "symmetry": "Bu (⊥ b)", "relative_intensity": 44, "raman_active": false, "kinetic_energy": "As 60%, Sr 37%"}, {"frequency_cm-1": 150, "symmetry": "Ag", "relative_intensity": null, "raman_active": true, "kinetic_energy": "Sr 56%, As 42%"}, {"frequency_cm-1": 151, "symmetry": "Bu (⊥ b)", "relative_intensity": 13, "raman_active": false, "kinetic_energy": "As 72%, Sr 23%"}, {"frequency_cm-1": 167, "symmetry": "Ag", "relative_intensity": null, "raman_active": true, "kinetic_energy": "As 73%, Sr 22%"}, {"frequency_cm-1": 175, "symmetry": "Ag", "relative_intensity": null, "raman_active": true, "kinetic_energy": "As 87%"}, {"frequency_cm-1": 176, "symmetry": "Bu (⊥ b)", "relative_intensity": 11, "raman_active": false, "kinetic_energy": "As 73%, Sr 17%"}, {"frequency_cm-1": 207, "symmetry": "Bu (⊥ b)", "relative_intensity": 22, "raman_active": false, "kinetic_energy": "Mg 83%", "motion": "stretches Mg–As"}, {"frequency_cm-1": 209, "symmetry": "Ag", "relative_intensity": null, "raman_active": true, "kinetic_energy": "Mg 75%, As 20%", "motion": "stretches Mg–As"}, {"frequency_cm-1": 234, "symmetry": "Ag", "relative_intensity": null, "raman_active": true, "kinetic_energy": "As 76%, Mg 22%", "motion": "stretches As–As"}, {"frequency_cm-1": 237, "symmetry": "Bu (⊥ b)", "relative_intensity": 62, "raman_active": false, "kinetic_energy": "Mg 81%, As 16%", "motion": "stretches Mg–As"}, {"frequency_cm-1": 249, "symmetry": "Bg", "relative_intensity": null, "raman_active": true, "kinetic_energy": "Mg 76%, As 24%", "motion": "stretches Mg–As"}, {"frequency_cm-1": 256, "symmetry": "Au (∥ b)", "relative_intensity": 100, "raman_active": false, "kinetic_energy": "Mg 78%, As 22%", "motion": "stretches Mg–As"}, {"frequency_cm-1": 261, "symmetry": "Ag", "relative_intensity": null, "raman_active": true, "kinetic_energy": "Mg 80%, As 17%", "motion": "stretches Mg–As"}, {"frequency_cm-1": 274, "symmetry": "Ag", "relative_intensity": null, "raman_active": true, "kinetic_energy": "Mg 87%", "motion": "stretches Mg–As"}, {"frequency_cm-1": 276, "symmetry": "Au (∥ b)", "relative_intensity": 5, "raman_active": false, "kinetic_energy": "Mg 87%", "motion": "stretches Mg–As"}, {"frequency_cm-1": 279, "symmetry": "Bg", "relative_intensity": null, "raman_active": true, "kinetic_energy": "Mg 86%", "motion": "stretches Mg–As"}, {"frequency_cm-1": 286, "symmetry": "Bu (⊥ b)", "relative_intensity": 48, "raman_active": false, "kinetic_energy": "Mg 89%", "motion": "stretches Mg–As"}, {"frequency_cm-1": 306, "symmetry": "Bu (⊥ b)", "relative_intensity": 37, "raman_active": false, "kinetic_energy": "Mg 85%", "motion": "stretches Mg–As"}, {"frequency_cm-1": 324, "symmetry": "Ag", "relative_intensity": null, "raman_active": true, "kinetic_energy": "Mg 87%", "motion": "stretches Mg–As"}]}, "structure": {"cell": {"a": 16.411, "b": 4.413, "c": 12.309, "beta": 126.12}, "sites": [["Sr", "4i", 0.1134, 0, 0.4629], ["Sr", "4i", 0.2304, 0, 0.8311], ["Mg", "4i", 0.0878, 0, 0.156], ["Mg", "4i", 0.4595, 0, 0.1829], ["As", "4i", 0.1172, 0, 0.9654], ["As", "4i", 0.3463, 0, 0.6953], ["As", "4i", 0.4256, 0, 0.3782]], "relaxed_in": "r²SCAN+rVV10", "starting_structure": "a calculated one, made by putting other elements into a structure from the Materials Project or the Crystallography Open Database and relaxing it with the learned potential PET-OMat"}, "ground_state": {"method": "r²SCAN+rVV10", "program": "dft", "energy_above_hull_meV_per_atom": 26, "magnetic_order": "none"}, "notes_on_the_results": {"notes": ["The Born charges, as means over directions and each element's atoms, are 2.40 for Sr, 1.68 for Mg and −2.72 for As. A line's dipole needn't follow from the mean Born charges, since their principal values run from −3.22 to −2.05 for As.", "The remaining notes are on the crystal's structure and ground state.", "At its size, the gap in r²SCAN+rVV10 is typically 20 to 40% too narrow, by our tests, and can be under half the real one."]}, "run_times": {"this_property": ["r²SCAN+rVV10 finite-difference Γ-point phonons with their ground state (14 atoms, 120 k-points): 3.0 min on 16 vCPUs (AMD EPYC).", "r²SCAN DFPT permittivity and Born charges with their ground state (14 atoms, 120 k-points, further k-points of its own for the field's response): 7.5 min on 16 vCPUs (Intel Xeon).", "Together these used 2.8 vCPU-hours."]}}